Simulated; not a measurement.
{"formula": "MnTe", "space_group": "Fm-3m", "property": "infrared spectrum", "method": {"name": "r²SCAN+rVV10, from the harmonic vibrations at Γ and the Born charges, with those charges from Berry phases, and with the electronic permittivity in HSE06", "program": "dft", "known_error": "In our tests of r²SCAN on 200 measured infrared and Raman lines of 41 crystals, half of the frequencies were within 1.6% and nine in ten within 7%, soft ones worst, but no intensity was compared with a measurement; none of those tests was on a magnet."}, "notes": ["In our tests HSE06's electronic permittivity was 5% below the measured one in MnO, and 7 to 25% below PBEsol+U's in four oxides.", "By symmetry, the optical modes are T1u, seen in infrared spectra alone.", "The magnetic order has less symmetry than the atoms, and the modes are averaged over its domains, so any splitting that it causes is left out.", "The lines are at their harmonic, transverse frequencies. Stability away from Γ wasn't calculated. Intensities are areas, averaged over directions and for a mole of the formula as it's written. A relative one has the largest as 100. Only the main shares of the kinetic energy are given.", "The values leave out spin–orbit coupling.", "The remaining notes are on the crystal's structure and ground state.", "A real form can lie above another if it is made at high pressure or temperature. DFT can also misrank two forms, as r²SCAN puts rutile above anatase, and hcp Co above bcc.", "Without a U, the gap in r²SCAN+rVV10 of a compound with moments on an open d shell can be several times too narrow.", "With spin–orbit coupling a gap in r²SCAN+rVV10 is usually too narrow, so it needn't be nearer the real one than the gap without.", "r²SCAN+rVV10 can choose the wrong magnetic order, or give one to a crystal that really has none."], "values": {"infrared_active_lines": 1, "strongest_line_cm-1": 122, "its_intensity_km_per_mol": 645, "total_intensity_km_per_mol": 645, "highest_polar_longitudinal_frequency_cm-1": 190, "lines": [{"frequency_cm-1": 122, "symmetry": "T1u", "relative_intensity": 100, "raman_active": false, "kinetic_energy": "Mn 70%, Te 30%"}]}, "structure": {"cell": {"a": 5.793}, "sites": [["Mn", "4a", 0, 0, 0], ["Te", "4b", 0.5, 0.5, 0.5]], "relaxed_in": "r²SCAN+rVV10", "starting_structure": "a calculated one from the Materials Project"}, "ground_state": {"method": "r²SCAN+rVV10", "program": "dft", "energy_above_hull_meV_per_atom": 57, "magnetic_order": "antiferromagnetic"}, "notes_on_the_results": {"notes": ["The Born charges, as means over directions and each element's atoms, are 2.91 for Mn and −2.91 for Te. A flat surface's strongest phonon polariton, at which the permittivity is −1, lies at 185 cm⁻¹.", "The remaining notes are on the crystal's structure and ground state.", "The crystal lies 57 meV per atom above another structure of this formula, one from our own calculations in space group P4/nmm.", "Another structure of this formula, a measured one (COD 1537607) in space group P6_3/mmc, lies 45 meV per atom below the crystal."]}, "run_times": {"this_property": ["r²SCAN+rVV10 finite-difference Γ-point phonons with their ground state (4 atoms, 256 k-points, spin-polarised): 69 s on 16 vCPUs (AMD EPYC).", "r²SCAN+rVV10 single point with Berry-phase polarisation (4 atoms, 9×9×9 k-mesh, spin-polarised): 38 s on 4 vCPUs (AMD EPYC).", "r²SCAN+rVV10 single point with Berry-phase polarisation, 2 runs (4 atoms, 9×9×9 k-mesh, spin-polarised): 43 to 44 s each on 16 vCPUs (AMD EPYC).", "HSE06 single point (4 atoms, 108 k-points, spin-polarised): 17 s on 16 vCPUs (AMD EPYC).", "HSE06 DFPT permittivity and Born charges with their ground state (4 atoms, 108 k-points, 864-point k-mesh for the field's response in a reduced basis, 1,176-point k-mesh for the sum of the electric susceptibility, 3×3×3 k-mesh for the exact exchange in that response, spin-polarised): 7.0 min on 32 vCPUs (AMD EPYC).", "Together these used 4.6 vCPU-hours."]}}